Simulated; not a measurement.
{"formula": "BaZnAsF", "space_group": "P4/nmm", "property": "point defect", "of": {"defect": "K on Ba's site"}, "method": {"name": "HSE06 supercell at one k-point, with the atoms held where r²SCAN left them after a search in PBEsol, and corrected for its size", "program": "VASP 6.6.1, with our DFT code for the band gap and the permittivities, and pydefect 0.10.1 for the correction"}, "notes": ["Charges from +1 to −1 were calculated, in a supercell of 48 atoms whose images lie 9.5 Å apart. There, at one mean-value k-point, away from Γ, VASP relaxed seven defect structures with PBEsol, and then, with r²SCAN, the best at each charge that the defect held. A relaxation stops, often at its first step in the second functional, once it is predicted to gain under 4 meV more in the first or 8 meV in the second, and that gain is counted. One that runs out of steps may have up to 50 meV left. The size correction (after Kumagai and Oba) uses a static permittivity of 13.5 to 17.8 by axis.", "Only the nearest neighbours are listed, so longer bonds may be left out.", "A shallow level's depth isn't the hybrid's own, since the model takes its mass and permittivity from the study in r²SCAN."], "caution": "Some of these results are doubtful; see the notes after them.", "values": {"host_band_gap_eV": 1.01, "stable_charges": [0, -1], "transition_levels": [{"charges": "0/-1", "above_valence_band_eV": 0.04, "below_conduction_band_eV": 0.97, "kind": "shallow acceptor"}]}, "structure": {"origin_choice": 2, "cell": {"a": 4.234, "c": 9.566}, "sites": [["Ba", "2c", 0.25, 0.25, 0.3366], ["Zn", "2a", 0.75, 0.25, 0], ["As", "2c", 0.25, 0.25, 0.8455], ["F", "2b", 0.75, 0.25, 0.5]], "relaxed_in": "r²SCAN", "starting_structure": "a calculated one from the Materials Project"}, "ground_state": {"method": "r²SCAN", "program": "our DFT code", "energy_above_hull_meV_per_atom": 0, "magnetic_order": "none"}, "notes_on_the_results": {"notes": ["VASP then ran HSE06 on two of the defect's structures and on the perfect cell, with the atoms held. Those are the states that were stable in r²SCAN or might become so, and the hybrid hasn't tested any other charge. The valence-band top is the perfect cell's highest level, moved by r²SCAN's step from its k-point to the true top, and the gap of 1.0 eV is HSE06's by our DFT code.", "As the Fermi level rises through the gap, the defect's charge goes from 0 to −1. (0/−1) is shallow: no deeper state of its hole was found, and a hydrogen-like model with a calculated band mass of 0.74 free-electron masses binds it by roughly 0.038 eV. No positive state was found to be stable in the gap.", "Counting from the valence-band top, the study from r²SCAN's energies, in the same gap, has (0/−1) shallow, about 0.038 eV from the valence-band top by a hydrogen-like model.", "At a charge of −1, it has 4 F at 2.66 Å and 4 As at 3.52 Å, where Ba had 4 F at 2.63 Å and 4 As at 3.46 Å.", "In HSE06 some of the charge is in a band at a charge of 0, so that state is left out.", "These further numbers aren't settled. A state at a charge of 0 isn't counted, since some of the charge is in a band. If it is counted, then by HSE06's own states, at 0 and −1, (0/−1) lies 0.12 eV above the valence-band top. The energy of so spread a hole depends on the cell. At its one k-point, the perfect crystal's highest filled level lies 0.16 eV below the valence-band top, and the hole gains up to 0.13 eV by exchange with itself.", "The remaining notes are on the crystal's structure and ground state.", "At its size, the gap in r²SCAN is typically 20 to 40% too narrow, by our tests, and can be under half the real one."], "on_the_method": {"known_error": "Only two deep acceptors' levels were checked, which were 0.06 and 0.13 eV deeper than measured."}}, "run_times": {"this_property": ["Our DFT code, r²SCAN single point (8 atoms, 64 k-points): 8 s on 4 vCPUs (AMD EPYC).", "Our DFT code, HSE06 single point (8 atoms, 147 k-points): 38 s on 16 vCPUs (AMD EPYC).", "Our DFT code, r²SCAN single point with band energies (8 atoms, 147 k-points, bands at 4 k-points): 7 s on 4 vCPUs (AMD EPYC).", "Our DFT code, r²SCAN DFPT Γ-point phonons, permittivity and Born charges with their ground state (8 atoms, 256 k-points, further k-points of its own for the field's response): 78 s on 16 vCPUs (AMD EPYC).", "pydefect, finite-size charge corrections, 7 runs: 2 to 3 s each on 4 vCPUs, summing to 16 s.", "Its runs, timed or not, include those on the perfect crystal, and the semilocal search for the defect's structures."]}}